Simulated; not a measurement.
{"material": "amorphous SiO₂/largely crystalline HfO₂ with an oxide layer of 75% In and 25% La", "family": "dipole layers between amorphous silica and largely crystalline hafnia", "design": {"dopant": "La", "codopant": "In", "share": 75}, "added_cations_1e14_per_cm2": {"In": 5.44, "La": 1.81}, "method": "Learned potentials made this structure. NEP89 quenched the two films, and PET-MAD relaxed them, and then, with every mass set to 25 u, melted the middle of the stack at 5000 K, held it at 3200 K for 4.5 ps, cooled it to 1400 K in 9 ps and then to 100 K, and relaxed it. r²SCAN at 500 eV (PAW, Γ point, dipole correction) then relaxed it for up to 12 steps, towards 0.12 eV/Å. Atoms tagged 0 stayed where the potentials put them, and those tagged 2 moved as one body. The undoped stacks' and crystalline oxides' values were calculated beforehand in the DFT code, with the same PAW files. A threshold shift is the vacuum step of a blank, which is the same stack with a layer of HfO₂, less this stack's.", "check_against_measurements": "This method missed its check: for six elements, differences between mean shifts were 0.32 V off, where 0.25 was allowed and predicting no change gives 0.44. That supports a large change's direction, and not its size. The other quantities are unchecked. No measured shift was compared for In.", "limits": "There is no silicon channel, gate metal or fixed charge, and the layer was put at the interface by hand. The potentials have no explicit long-range electrostatics. PET-MAD's energies favour large dipoles more than r²SCAN's do, so it probably exaggerates differences between layers. The slab's free faces can set its gap. The melt's height is fixed by an assumed volume for each oxide, which the added thickness mostly repeats.", "note": "This is one small glass. Its step scatters from glass to glass by 0.6 to 1.2 V, depending on the layer, so only the mean of many is a prediction. A state's shares are as the DFT code divides it among the atoms, and another division would give other shares.", "zero_of_the_shifts": "The blank only adds HfO₂ to HfO₂, which should shift nothing, yet its vacuum step lies 0.26 ± 0.05 V from that of the stack with no layer, for an unknown cause. So the zero of these shifts is unsure by about that much, and those from the blank were mostly more negative than the measured ones. This layer's mean shift is negative from the blank and positive from the stack with no layer, so the calculation doesn't show which way it moves a threshold.", "threshold_shift_of_all_cells_V": {"mean": -0.252, "standard_error": 0.069, "cells": 127, "mean_from_the_stack_with_no_layer": 0.016}, "r2SCAN": {"vacuum_step_hafnia_less_silica_eV": -0.298, "slab_gap_eV": 3.034, "highest_filled_state_shares": {"O": 0.95, "Si": 0.0, "Hf": 0.04, "In": 0.0, "La": 0.0}, "lowest_empty_state_shares": {"O": 0.55, "Si": 0.05, "Hf": 0.05, "In": 0.35, "La": 0.01}, "threshold_shift_V": -0.668, "largest_force_left_eV_per_angstrom": 1.15, "dopants": {"In": {"effective_coordination_number": 4.9, "oxygen_bond_angstrom": 2.138, "share_of_its_oxygens_on_Si": 0.41, "share_of_its_oxygens_on_Hf": 0.62}, "La": {"effective_coordination_number": 6.3, "oxygen_bond_angstrom": 2.504, "share_of_its_oxygens_on_Si": 0.38, "share_of_its_oxygens_on_Hf": 0.62}}, "Si_O_Si_bridges": 43, "oxygens_on_one_Si": 10, "O_O_bonds": 0}, "HSE06_on_that_structure": {"vacuum_step_hafnia_less_silica_eV": -0.335, "slab_gap_eV": 4.073}, "structure_from_the_learned_potentials": {"cell_angstrom": [10.5, 10.5, 29.0], "elements": "O Si Si Si O O O Si O O O O O O O Si O O Si Si O O Si O O Si O O Si O Si O Si O Si O O O Si O O O O O Si Si O O O Si O O O O Si O O Si O O O O O Si O Si O Si Si Si O O O O Hf O O O Hf Hf O Hf O Hf Hf O O Hf O O O O Hf O O O O Hf Hf O O O Hf O O Hf O O O O Hf O Hf Hf O O Hf Hf Hf O O O O O O O O O Hf O O Hf Hf Hf Hf O O O O Hf O O O O O In In O In In O La In O O La O O O O O O O In", "tags": "00010101100101010011101101110001011110000001000010010101011110101100010112121211111222221212111212222222112122211212121121221211112122121122211111111111111111111111", "positions_angstrom": [[7.743, 0.365, 5.532], [9.655, 6.299, 8.151], [7.18, 1.645, 6.407], [9.242, 6.221, 11.032], [1.966, 5.513, 5.734], [2.439, 3.312, 9.651], [10.245, 7.582, 7.366], [2.215, 9.513, 10.323], [3.282, 8.391, 10.91], [6.762, 8.245, 5.338], [7.498, 1.3, 7.985], [8.26, 1.02, 12.26], [8.402, 5.485, 7.5], [7.394, 6.93, 13.783], [0.429, 5.288, 8.072], [8.678, 1.855, 13.587], [3.124, 0.401, 6.758], [3.268, 7.054, 7.496], [10.214, 8.695, 12.203], [2.698, 4.687, 12.87], [1.148, 4.308, 12.582], [9.973, 4.476, 5.781], [4.022, 6.938, 11.067], [5.275, 7.228, 12.143], [5.882, 6.712, 7.325], [8.291, 6.502, 15.108], [8.727, 9.071, 11.784], [7.217, 10.234, 10.1], [1.796, 0.036, 7.628], [5.55, 1.588, 6.208], [4.544, 6.226, 8.083], [2.492, 0.62, 10.6], [3.195, 3.532, 8.175], [9.386, 6.903, 9.594], [10.433, 3.585, 11.822], [9.333, 3.234, 12.967], [7.867, 4.952, 15.471], [1.057, 1.199, 8.523], [6.973, 10.341, 8.534], [4.412, 6.795, 5.198], [4.245, 4.676, 7.701], [9.366, 8.758, 5.346], [4.045, 2.17, 8.284], [3.162, 5.707, 11.65], [7.913, 9.271, 5.927], [8.308, 4.665, 6.103], [7.144, 5.593, 5.299], [2.264, 9.379, 8.674], [3.462, 3.366, 13.323], [2.872, 6.86, 5.919], [5.365, 10.351, 8.176], [4.671, 6.478, 9.668], [7.734, 9.245, 7.575], [0.817, 9.217, 11.129], [6.051, 6.814, 5.713], [0.433, 2.312, 10.944], [7.751, 3.126, 6.077], [7.547, 10.179, 11.692], [6.251, 9.836, 12.525], [10.498, 8.977, 13.802], [10.219, 7.032, 12.089], [1.903, 3.441, 7.163], [9.718, 4.694, 10.891], [0.908, 4.65, 6.64], [4.459, 0.025, 15.039], [6.621, 6.271, 12.516], [0.64, 10.018, 6.657], [0.274, 8.526, 6.166], [4.538, 0.976, 7.326], [1.637, 1.884, 9.925], [1.712, 7.989, 5.528], [7.391, 2.143, 14.513], [8.788, 5.295, 17.938], [2.215, 5.744, 21.98], [9.96, 2.282, 19.663], [10.188, 2.248, 21.774], [8.016, 7.62, 16.193], [2.216, 9.244, 21.983], [3.294, 9.164, 15.908], [4.75, 5.811, 19.674], [4.795, 4.181, 15.693], [9.929, 5.731, 19.632], [8.862, 10.171, 17.228], [3.681, 9.243, 23.381], [6.346, 0.5, 22.279], [7.461, 2.251, 21.982], [4.933, 5.749, 21.797], [6.346, 7.498, 22.279], [8.772, 3.984, 20.072], [4.976, 0.497, 23.754], [3.616, 3.975, 19.835], [7.791, 4.0, 23.798], [9.987, 9.248, 19.673], [6.105, 0.546, 20.105], [0.818, 2.277, 18.118], [7.458, 9.249, 21.984], [8.798, 0.472, 19.786], [3.681, 2.242, 23.381], [8.938, 2.248, 23.362], [10.23, 7.498, 23.728], [7.79, 0.501, 23.796], [10.186, 5.747, 21.774], [3.68, 5.743, 23.379], [4.933, 9.248, 21.798], [0.737, 7.452, 20.162], [2.096, 0.496, 18.438], [2.533, 7.492, 23.797], [0.799, 5.558, 18.146], [2.533, 3.993, 23.797], [4.976, 7.494, 23.754], [1.101, 0.493, 22.262], [6.135, 5.662, 18.177], [2.173, 3.933, 18.419], [1.101, 3.993, 22.259], [3.563, 0.482, 19.88], [2.533, 0.492, 23.802], [3.645, 5.798, 15.96], [8.938, 5.747, 23.361], [4.726, 2.198, 19.649], [6.137, 2.267, 18.133], [10.231, 3.995, 23.73], [8.872, 7.596, 19.362], [10.228, 0.498, 23.729], [4.976, 3.996, 23.755], [3.503, 9.426, 17.92], [4.934, 2.25, 21.798], [8.66, 2.46, 17.976], [3.606, 7.541, 19.747], [4.825, 9.251, 19.632], [6.07, 7.501, 20.125], [2.216, 2.242, 21.983], [7.436, 0.606, 18.31], [1.1, 7.494, 22.259], [8.937, 9.247, 23.362], [7.352, 3.985, 18.593], [7.46, 5.748, 21.982], [0.839, 3.95, 20.102], [6.077, 3.971, 20.173], [7.791, 7.498, 23.796], [6.346, 3.999, 22.28], [10.186, 9.248, 21.774], [3.362, 2.165, 17.948], [0.834, 0.558, 20.105], [9.923, 6.235, 14.915], [2.065, 4.067, 16.29], [6.401, 3.874, 14.485], [7.249, 7.457, 18.062], [4.635, 7.52, 15.533], [1.164, 7.277, 14.327], [10.257, 10.27, 15.767], [1.81, 0.191, 16.189], [3.389, 2.224, 15.371], [4.862, 8.925, 13.592], [3.43, 5.676, 17.97], [7.662, 6.321, 11.303], [10.081, 4.178, 16.289], [6.048, 4.818, 12.758], [2.063, 7.414, 16.278], [2.601, 5.742, 14.147], [6.306, 9.367, 18.176], [2.775, 8.684, 13.923], [0.843, 9.278, 18.226], [9.883, 1.333, 14.537], [1.988, 7.43, 18.42]]}, "structure_after_r2SCAN": {"cell_angstrom": [10.5, 10.5, 29.0], "elements": "O Si Si Si O O O Si O O O O O O O Si O O Si Si O O Si O O Si O O Si O Si O Si O Si O O O Si O O O O O Si Si O O O Si O O O O Si O O Si O O O O O Si O Si O Si Si Si O O O O Hf O O O Hf Hf O Hf O Hf Hf O O Hf O O O O Hf O O O O Hf Hf O O O Hf O O Hf O O O O Hf O Hf Hf O O Hf Hf Hf O O O O O O O O O Hf O O Hf Hf Hf Hf O O O O Hf O O O O O In In O In In O La In O O La O O O O O O O In", "tags": "00010101100101010011101101110001011110000001000010010101011110101100010112121211111222221212111212222222112122211212121121221211112122121122211111111111111111111111", "positions_angstrom": [[7.743, 0.365, 5.532], [9.655, 6.299, 8.151], [7.18, 1.645, 6.407], [9.284, 6.233, 11.076], [1.966, 5.513, 5.734], [2.43, 3.326, 9.643], [10.245, 7.582, 7.366], [2.211, 9.558, 10.321], [3.283, 8.45, 10.84], [6.762, 8.245, 5.338], [7.498, 1.3, 7.985], [8.182, 1.12, 12.082], [8.402, 5.485, 7.5], [7.292, 7.014, 13.633], [0.429, 5.288, 8.072], [8.48, 1.753, 13.55], [3.124, 0.401, 6.758], [3.268, 7.054, 7.496], [10.252, 8.731, 12.24], [2.851, 4.702, 12.749], [1.305, 4.2, 12.567], [9.973, 4.476, 5.781], [4.011, 7.019, 11.013], [5.254, 7.329, 12.063], [5.882, 6.712, 7.325], [8.187, 6.395, 14.9], [8.777, 9.138, 11.821], [7.172, 10.144, 10.091], [1.796, 0.036, 7.628], [5.55, 1.588, 6.208], [4.544, 6.226, 8.083], [2.492, 0.664, 10.589], [3.195, 3.532, 8.175], [9.57, 6.833, 9.628], [10.486, 3.523, 11.948], [9.606, 2.997, 13.222], [7.487, 4.933, 15.136], [1.057, 1.199, 8.523], [6.973, 10.341, 8.534], [4.412, 6.795, 5.198], [4.245, 4.676, 7.701], [9.366, 8.758, 5.346], [4.045, 2.17, 8.284], [3.121, 5.785, 11.539], [7.913, 9.271, 5.927], [8.308, 4.665, 6.103], [7.144, 5.593, 5.299], [2.264, 9.379, 8.674], [3.808, 3.469, 13.097], [2.872, 6.86, 5.919], [5.365, 10.351, 8.176], [4.701, 6.519, 9.645], [7.734, 9.245, 7.575], [0.828, 9.288, 11.159], [6.051, 6.814, 5.713], [0.405, 2.328, 10.924], [7.751, 3.126, 6.077], [7.532, 10.171, 11.676], [6.304, 9.845, 12.614], [10.493, 8.87, 13.861], [10.296, 7.064, 12.079], [1.903, 3.441, 7.163], [9.597, 4.662, 11.21], [0.908, 4.65, 6.64], [4.209, 0.106, 14.911], [6.62, 6.392, 12.301], [0.64, 10.018, 6.657], [0.274, 8.526, 6.166], [4.538, 0.976, 7.326], [1.621, 1.906, 9.917], [1.712, 7.989, 5.528], [7.162, 2.309, 14.255], [8.548, 5.072, 17.514], [1.698, 5.795, 21.622], [9.429, 2.316, 19.353], [9.671, 2.3, 21.416], [8.135, 7.603, 15.965], [1.699, 9.296, 21.625], [2.832, 9.393, 15.581], [4.355, 5.848, 19.331], [4.602, 4.24, 15.575], [9.476, 5.753, 19.243], [8.395, 9.916, 17.428], [3.165, 9.294, 23.023], [5.829, 0.552, 21.921], [6.944, 2.303, 21.624], [4.416, 5.801, 21.439], [5.829, 7.549, 21.921], [8.229, 4.016, 19.715], [4.46, 0.548, 23.396], [3.097, 4.013, 19.537], [7.275, 4.052, 23.44], [9.414, 9.291, 19.245], [5.584, 0.588, 19.777], [0.314, 2.293, 17.828], [6.942, 9.301, 21.626], [8.25, 0.566, 19.654], [3.164, 2.294, 23.023], [8.421, 2.3, 23.004], [9.714, 7.55, 23.37], [7.273, 0.552, 23.438], [9.67, 5.799, 21.416], [3.163, 5.795, 23.021], [4.416, 9.3, 21.44], [0.233, 7.62, 19.778], [1.634, 0.564, 18.116], [2.016, 7.544, 23.439], [0.496, 5.711, 17.896], [2.017, 4.045, 23.439], [4.46, 7.546, 23.396], [0.585, 0.545, 21.904], [5.77, 5.809, 17.738], [1.673, 4.01, 18.092], [0.584, 4.045, 21.901], [3.062, 0.539, 19.565], [2.016, 0.544, 23.444], [3.802, 6.072, 15.834], [8.421, 5.799, 23.003], [4.214, 2.284, 19.324], [5.636, 2.326, 17.826], [9.715, 4.046, 23.372], [8.356, 7.536, 19.018], [9.712, 0.549, 23.371], [4.46, 4.048, 23.397], [2.984, 9.433, 17.645], [4.417, 2.302, 21.44], [8.144, 2.367, 17.661], [3.138, 7.536, 19.42], [4.306, 9.266, 19.308], [5.578, 7.56, 19.776], [1.699, 2.293, 21.625], [6.904, 0.661, 18.161], [0.584, 7.546, 21.901], [8.42, 9.299, 23.004], [6.899, 4.032, 18.169], [6.943, 5.8, 21.624], [0.31, 3.986, 19.741], [5.589, 4.082, 19.766], [7.274, 7.549, 23.438], [5.829, 4.05, 21.922], [9.67, 9.299, 21.416], [2.896, 2.2, 17.657], [0.314, 0.487, 19.696], [9.766, 5.973, 14.634], [1.48, 3.807, 15.975], [5.944, 3.906, 14.04], [6.822, 7.656, 17.597], [4.779, 7.712, 15.478], [1.058, 6.993, 14.168], [9.783, 9.831, 15.831], [1.46, 0.301, 15.877], [3.11, 2.341, 15.245], [4.924, 8.908, 13.696], [3.101, 5.607, 17.647], [7.715, 6.582, 11.152], [9.639, 3.688, 15.869], [6.133, 4.888, 12.288], [2.015, 7.398, 16.006], [2.749, 5.698, 14.063], [5.764, 9.436, 17.834], [2.76, 8.523, 13.718], [0.322, 9.276, 17.65], [9.304, 0.946, 14.691], [1.562, 7.497, 18.098]]}, "run_times": ["melt and quench of 2 cells with the learned potential PET-MAD, 64 runs (164 atoms): 2,007 to 5,425 s each on 4 vCPUs (AMD EPYC, Intel Xeon).", "r²SCAN relaxation, 127 runs (164 atoms): 134 to 1,088 s each on 16 vCPUs (AMD EPYC, Intel Xeon).", "HSE06 single point, 4 runs (164 atoms): 428 to 749 s each on 16 vCPUs (AMD EPYC)."]}